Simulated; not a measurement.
{"fragment": "Al(CH3CH(CH2)CH3)2(CH3)", "formula": "AlC9H21", "abbreviations": {"CH3CH(CH2)CH3": "isobutyl, C4H9"}, "face": "Al₃Ti(110)", "about": "Part of a network of reactions for the thermal atomic layer deposition of Al3Ti on itself. The slab was cut from the crystal at rev-vdW-DF2's lattice (a = 3.833, c = 8.610 Å), and is 8.1 Å thick, with its lowest 57% of atoms held and Al outermost. In rev-vdW-DF2 it had the lowest surface energy of 23 endings of 9 low-index faces that aren't polar, each in its smallest cell, at chemical potentials midway between those of the film's equilibria with its two neighbouring solids. In rev-vdW-DF2's tests of this slab with Cl, CO and an adatom, a finer k-mesh than the energies' moved an energy of adsorption by up to 0.03 eV (1.9%), a wider cell (where the site was the same) by 0.007 eV (0.5%), and more held layers by 0.07 eV (4.5%), where the percentages are of those energies' mean size.", "method": "Plane-wave PAW DFT. rev-vdW-DF2 made the structures and vibrations, from starts that learned potentials proposed, and r²SCAN+rVV10, optB88-vdW and RPBE are single points on those structures. optB88-vdW is close kin to rev-vdW-DF2, so their agreement shows little, and RPBE has no dispersion, so it binds large fragments too weakly. A star marks what is adsorbed. Each fragment is alone in its cell on a clean face, where a film that grows is crowded and rough. Energies are electronic, with no zero-point energy unless they say so. The slab is Al88Ti24, with its lowest 64 atoms held, in a cell of 1.87 nm² by 27.5 Å, with a dipole correction. Its k-mesh is 2×2 shifted for structures and 2×2 shifted for energies, which are extrapolated from a Gaussian smearing of 0.2 eV. Each energy had a search for lower electronic states. rev-vdW-DF2's also tested for a magnet, and the other methods have spin only where it found one. Free molecules and solids were relaxed in rev-vdW-DF2 too, in cells and meshes of their own, and each method has one cutoff for them and the slab. Atoms count as bonded within 1.22 times the sum of their covalent radii plus 0.1 Å, and hollows of different stacking aren't told apart. Wavenumbers are with the slab held still, so by the reduced mass the stretch of a bond to one of its atoms is too low, by up to about half where that atom is much the lighter.", "search": "The learned potential PET-MAD relaxed 112 starts, which were made by docking it at random sites. It then tried 96 changes to the lowest. Another learned potential relaxed 144 more starts. DFT relaxed 5 of the proposed structures.", "known_errors": ["Against 9 binding energies of H, O and small molecules on Ru, Rh and Ir, derived from measurements, the mean absolute error was 0.33 eV (29% of the mean size) in rev-vdW-DF2, 0.49 (43%) in r²SCAN+rVV10, 0.33 (29%) in optB88-vdW and 0.29 (25%) in RPBE. In rev-vdW-DF2, all of them were too strong. RPBE's error is mostly that of NH₃ and two alkanes, which it binds too weakly or not at all. In rev-vdW-DF2, 7 differences between them of over 0.2 eV (0.61 on average) were 25% off, and 100% had the right sign. So rev-vdW-DF2 missed our pass mark (0.2 eV and 25%, with differences under 50% off and 85% right in sign). Trends between faces are barely tested. No measured case had a halogen, a precursor or a large ligand, or was on Mo or a compound.", "In all 26 whole reactions that were checked against tabulated enthalpies (of metal halides, carbonyls and RuO₄), all four methods put the way from the gaseous precursor to the film too far uphill, by a mean 1.6 to 1.9 eV a molecule (47% to 57% of the mean size). Their spread doesn't show this error, and how it's shared among the steps is unknown.", "A random 75 early fragments were searched again, about three times as hard and from another seed. In rev-vdW-DF2 that found a state over 0.1 eV lower (3% of a mean formation energy) in 6 of them, by at most 0.8 eV. The larger ones among them had had about 50 to 65 starts on PET-MAD, where later ones have 112."], "first_starts_that_became_something_else_on_PET-MAD": {"Al(CH3CH(CH2)CH3)(CH3)* + CH3CH(CH2)CH3*": 20, "Al(CH3CH(CH2)CH3)2* + CH3*": 11, "Al(CH3)* + 2 CH3CH(CH2)CH3*": 3}, "adsorption_energy_eV": {"reaction": "Al(CH3CH(CH2)CH3)2(CH3)(g) → Al(CH3CH(CH2)CH3)2(CH3)*", "rev-vdW-DF2": -1.05, "r²SCAN+rVV10": -1.11, "optB88-vdW": -1.1, "RPBE": 0.36, "range": "1.47 eV, 162% of their mean size (0.06 eV without RPBE)", "signs": "differ, but only by RPBE's"}, "formation_energy_eV": {"reaction": "Al(solid) + 9 CH4(g) → Al(CH3CH(CH2)CH3)2(CH3)* + 7.5 H2(g)", "rev-vdW-DF2": 4.84, "r²SCAN+rVV10": 5.48, "optB88-vdW": 4.58, "RPBE": 7.48, "range": "2.90 eV, 52% of their mean size (0.90 eV without RPBE)", "signs": "agree"}, "desorption": {"about": "Whole, by detailed balance with an ideal gas, assuming that every collision sticks with no barrier, on 15 sites a nm². It may react sooner. The adsorbate's atoms vibrate harmonically on a rigid slab, with imaginary modes and those under 50 cm⁻¹ raised to that, which understates the entropy of what is loosely bound.", "°C": [200, 300, 400], "rev-vdW-DF2_zero_point_change_on_adsorbing_eV": 0.02, "free_energy_of_adsorption_at_10_Pa_eV": {"rev-vdW-DF2": [0.47, 0.78, 1.08], "r²SCAN+rVV10": [0.41, 0.72, 1.02], "optB88-vdW": [0.42, 0.73, 1.03]}, "log10_rate_constant_per_s": {"rev-vdW-DF2": [8.8, 10.6, 11.8], "r²SCAN+rVV10": [8.2, 10.1, 11.4], "optB88-vdW": [8.3, 10.2, 11.5], "range": [0.6, 0.5, 0.4]}, "unbound_at_this_structure_or_too_weakly_bound_for_a_rate_in": ["RPBE"]}, "in_rev-vdW-DF2": {"bonded": "Al to 2 Al and 1 Ti; C to 1 Al", "bonds_to_the_slab_Å": {"Al1–Al(s)": [2.68, 2.98], "Al1–Ti(s)": [3.24], "C28–Al(s)": [2.15]}, "own_bonds_Å": {"Al1–C2": 2.02, "C2–C5": 1.53, "C5–C7": 1.53, "C5–C11": 1.53, "Al1–C15": 2.02, "C15–C18": 1.54, "C18–C20": 1.53, "C18–C24": 1.53, "Al1–C28": 2.28}, "bader_charge_e": -0.61, "bader_charges_e": {"Al1": 1.78, "C2": -0.66, "C5": 0.07, "C7": 0.02, "C11": 0.02, "C15": -0.66, "C18": 0.09, "C20": 0.03, "C24": 0.02, "C28": -0.88}, "work_function_eV": {"clean": 4.31, "with_it": 4.18}, "d_band_centre_of_the_bonded_atoms_when_clean_eV": 1.23, "largest_move_of_a_slab_atom_Å": 0.19, "wavenumbers_cm-1": "13 37 49 51 66 72 76 89 110 119 129 156 192 194 228 246 256 265 279 282 320 344 367 376 388 412 462 528 569 597 619 641 674 792 805 891 901 930 938 941 945 986 1004 1015 1048 1140 1146 1155 1166 1182 1194 1205 1292 1296 1305 1320 1343 1349 1361 1362 1368 1380 1384 1396 1420 1430 1436 1441 1443 1445 1454 1457 2821 2839 2855 2864 2870 2882 2894 2911 2915 2929 2932 2948 2971 2976 2983 2988 2991 2993 3005 3006 3023", "structure_Å": "Al1 0.00 0.00 1.95; C2 0.98 -1.46 2.95; H3 0.65 -1.32 4.01; H4 0.57 -2.45 2.67; C5 2.51 -1.52 2.92; H6 2.83 -1.57 1.86; C7 3.04 -2.78 3.61; H8 2.77 -2.78 4.68; H9 2.62 -3.69 3.16; H10 4.14 -2.85 3.54; C11 3.14 -0.27 3.54; H12 2.88 -0.18 4.60; H13 4.24 -0.30 3.46; H14 2.81 0.65 3.03; C15 -0.07 1.86 2.73; H16 -0.67 2.45 1.99; H17 0.98 2.22 2.61; C18 -0.55 2.28 4.13; H19 -0.33 3.36 4.23; C20 0.20 1.56 5.25; H21 -0.09 1.95 6.24; H22 1.29 1.69 5.15; H23 -0.01 0.48 5.25; C24 -2.06 2.12 4.31; H25 -2.40 2.62 5.23; H26 -2.62 2.57 3.47; H27 -2.35 1.06 4.38; C28 -2.11 -0.79 2.30; H29 -1.52 -0.90 3.24; H30 -2.52 -1.80 2.14; H31 -2.94 -0.11 2.55; Ti(s) 0.52 0.35 -1.23; Al(s) -1.94 -0.50 0.18; Al(s) 0.31 -2.17 -0.06"}, "doubts": ["Some of these results are doubtful; see the notes after them."], "notes_on_the_results": {"doubts": ["In DFT 4 of its 5 starts didn't stay whole, and the lowest of those became Al(CH3CH(CH2)CH3)* + CH3CH(CH2)CH3* + CH3*, so this minimum may be a high and short-lived one, whose energy is no guide to how strongly the face binds it."]}, "run_times": ["a search for a fragment's poses with the learned potential PET-MAD (143 atoms): 1,626 s on 16 vCPUs (AMD EPYC).", "relaxations with a learned potential, and not DFT (143 atoms): 41 s on one shared H100.", "rev-vdW-DF2 relaxation of a slab, 6 runs (112 to 143 atoms): 39 to 1,504 s each on 16 vCPUs (AMD EPYC, Intel Xeon).", "rev-vdW-DF2 single point on a slab, with a search for lower electronic states, 3 runs (112 to 143 atoms): 21 to 254 s each on 16 vCPUs (AMD EPYC).", "r²SCAN+rVV10 single point on a slab, with a search for lower electronic states, 2 runs (112 to 143 atoms): 121 to 129 s each on 16 vCPUs (AMD EPYC).", "optB88-vdW single point on a slab, with a search for lower electronic states, 2 runs (112 to 143 atoms): 40 to 41 s each on 16 vCPUs (AMD EPYC).", "RPBE single point on a slab, with a search for lower electronic states, 2 runs (112 to 143 atoms): 27 to 43 s each on 16 vCPUs (AMD EPYC, Intel Xeon).", "rev-vdW-DF2 force constants of an adsorbate by finite differences in the DFT code, 6 runs (143 atoms): 623 to 2,141 s each on 16 vCPUs (AMD EPYC, Intel Xeon)."]}